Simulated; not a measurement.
{"material": "amorphous SiO₂/largely crystalline HfO₂ with an oxide layer of 75% Pa and 25% B", "family": "dipole layers between amorphous silica and largely crystalline hafnia", "design": {"dopant": "B", "codopant": "Pa", "share": 75}, "added_cations_1e14_per_cm2": {"B": 1.81, "Pa": 5.44}, "method": "Learned potentials made this structure. NEP89 quenched the two films, and PET-MAD relaxed them, and then, with every mass set to 25 u, melted the middle of the stack at 5000 K, held it at 3200 K for 4.5 ps, cooled it to 1400 K in 9 ps and then to 100 K, and relaxed it. r²SCAN at 500 eV (PAW, Γ point, dipole correction) then relaxed it for up to 12 steps, towards 0.12 eV/Å. Atoms tagged 0 stayed where the potentials put them, and those tagged 2 moved as one body. The undoped stacks' and crystalline oxides' values were calculated beforehand in the DFT code, with the same PAW files. A threshold shift is the vacuum step of a blank, which is the same stack with a layer of HfO₂, less this stack's.", "check_against_measurements": "This method missed its check: for six elements, differences between mean shifts were 0.32 V off, where 0.25 was allowed and predicting no change gives 0.44. That supports a large change's direction, and not its size. The other quantities are unchecked. No measured shift was compared for B. No measured shift was compared for Pa.", "limits": "There is no silicon channel, gate metal or fixed charge, and the layer was put at the interface by hand. The potentials have no explicit long-range electrostatics. PET-MAD's energies favour large dipoles more than r²SCAN's do, so it probably exaggerates differences between layers. The slab's free faces can set its gap. The melt's height is fixed by an assumed volume for each oxide, which the added thickness mostly repeats.", "note": "This is one small glass. Its step scatters from glass to glass by 0.6 to 1.2 V, depending on the layer, so only the mean of many is a prediction. A state's shares are as the DFT code divides it among the atoms, and another division would give other shares.", "zero_of_the_shifts": "The blank only adds HfO₂ to HfO₂, which should shift nothing, yet its vacuum step lies 0.26 ± 0.05 V from that of the stack with no layer, for an unknown cause. So the zero of these shifts is unsure by about that much, and those from the blank were mostly more negative than the measured ones. This layer's mean shift is negative from the blank and positive from the stack with no layer, so the calculation doesn't show which way it moves a threshold.", "threshold_shift_of_all_cells_V": {"mean": -0.244, "standard_error": 0.064, "cells": 126, "mean_from_the_stack_with_no_layer": 0.022}, "r2SCAN": {"vacuum_step_hafnia_less_silica_eV": -1.899, "slab_gap_eV": 3.285, "highest_filled_state_shares": {"O": 0.91, "Si": 0.0, "Hf": 0.02, "B": 0.01, "Pa": 0.07}, "lowest_empty_state_shares": {"O": 0.11, "Si": 0.0, "Hf": 0.01, "B": 0.0, "Pa": 0.88}, "threshold_shift_V": 0.306, "largest_force_left_eV_per_angstrom": 0.076, "dopants": {"B": {"effective_coordination_number": 2.98, "oxygen_bond_angstrom": 1.376, "share_of_its_oxygens_on_Si": 0.5, "share_of_its_oxygens_on_Hf": 0.33}, "Pa": {"effective_coordination_number": 5.35, "oxygen_bond_angstrom": 2.182, "share_of_its_oxygens_on_Si": 0.28, "share_of_its_oxygens_on_Hf": 0.62}}, "Si_O_Si_bridges": 42, "oxygens_on_one_Si": 13, "O_O_bonds": 0}, "structure_from_the_learned_potentials": {"cell_angstrom": [10.5, 10.5, 30.0], "elements": "O O O Si O O Si O O Si Si Si O O Si Si O Si O Si O Si Si Si O O Si O Si O O O Si Si O O Si O O Si O O Si O O O O O O O O O O Si O Si Si O O Si O O O O O O O O Si O O O O O O O Hf Hf Hf Hf Hf Hf O Hf O Hf O O O O Hf O Hf O O O Hf O O Hf O O O O O O Hf Hf O O O O Hf Hf O O O O O O O O O O Hf O O O O O Hf Hf Hf Hf O Hf O Hf O O O O O Hf O B O Pa O O O O O O O O Pa O O Pa B Pa O Pa O O O O Pa O", "tags": "10010000100000111011110111110010001010000100001011110011000110000111010121122221211111121222112222112211111121212121211121222121221122221212122111111111111111111111111111", "positions_angstrom": [[8.264, 8.266, 13.816], [1.394, 6.51, 7.756], [8.62, 4.161, 5.498], [0.484, 6.59, 11.368], [8.257, 10.079, 9.038], [5.277, 7.773, 5.97], [3.845, 8.242, 6.538], [9.301, 0.424, 6.937], [5.063, 8.581, 10.234], [4.896, 7.31, 9.249], [1.675, 0.043, 9.124], [8.517, 4.153, 8.626], [9.757, 8.275, 7.67], [2.667, 0.768, 8.087], [7.604, 0.566, 10.208], [7.145, 3.934, 13.844], [7.501, 4.995, 15.026], [6.628, 7.547, 6.824], [4.374, 6.045, 10.096], [3.394, 1.016, 11.426], [4.111, 2.065, 10.37], [7.727, 8.703, 12.243], [4.367, 3.67, 6.541], [4.768, 8.752, 11.813], [7.09, 9.925, 11.271], [9.893, 5.47, 11.805], [8.33, 5.658, 11.429], [8.56, 1.713, 18.652], [2.022, 5.938, 6.373], [6.277, 7.185, 8.391], [6.096, 8.273, 12.669], [3.202, 4.806, 6.407], [3.911, 0.792, 7.076], [8.727, 9.536, 7.588], [6.589, 1.843, 9.821], [3.847, 7.892, 8.142], [7.623, 1.184, 14.929], [3.892, 2.138, 6.118], [4.679, 3.568, 8.13], [0.535, 7.675, 8.476], [0.061, 2.708, 6.667], [7.404, 4.817, 12.484], [7.195, 4.681, 6.169], [7.486, 8.92, 6.756], [1.434, 8.998, 8.72], [0.747, 5.16, 5.656], [4.731, 5.917, 14.916], [3.81, 9.864, 6.296], [0.024, 7.184, 9.921], [8.789, 1.312, 11.037], [3.652, 7.596, 12.122], [2.694, 1.776, 12.746], [7.202, 4.192, 7.707], [10.064, 4.243, 6.318], [7.944, 2.534, 14.038], [3.454, 6.106, 11.476], [5.148, 2.332, 9.059], [7.341, 6.294, 6.108], [0.371, 0.977, 8.923], [1.275, 1.267, 13.573], [2.222, 0.215, 10.624], [2.702, 7.331, 5.784], [9.688, 4.899, 7.769], [8.979, 2.593, 8.743], [5.714, 4.137, 5.691], [1.911, 5.914, 11.084], [3.839, 4.895, 12.437], [8.142, 4.928, 9.981], [9.943, 1.676, 7.791], [0.537, 7.669, 12.556], [5.21, 1.019, 8.072], [4.304, 10.308, 12.097], [10.015, 1.005, 24.502], [10.435, 2.548, 20.404], [5.59, 3.46, 13.988], [1.266, 3.398, 22.486], [3.018, 4.815, 22.967], [1.265, 2.152, 24.073], [8.271, 7.397, 24.077], [8.353, 5.072, 16.936], [6.517, 4.816, 22.966], [8.266, 6.122, 20.252], [2.482, 6.974, 16.794], [1.435, 3.719, 20.064], [3.161, 2.564, 19.846], [6.588, 1.218, 18.323], [3.281, 4.109, 16.68], [8.277, 8.646, 22.494], [9.65, 7.616, 20.708], [1.267, 5.926, 22.686], [10.018, 10.061, 22.98], [1.269, 8.647, 22.493], [8.727, 1.753, 20.625], [2.902, 7.493, 20.853], [10.021, 8.693, 24.456], [3.017, 8.695, 24.45], [8.267, 2.15, 24.072], [3.015, 3.448, 24.442], [1.338, 3.201, 18.063], [6.496, 8.077, 18.275], [10.016, 3.446, 24.447], [4.766, 0.677, 22.683], [1.166, 2.034, 14.997], [6.232, 4.846, 20.844], [9.596, 10.434, 20.763], [3.071, 10.19, 20.733], [4.618, 6.665, 20.609], [10.383, 8.853, 13.939], [4.768, 5.93, 22.678], [0.96, 8.479, 19.181], [6.514, 3.446, 24.437], [5.297, 2.904, 18.398], [3.015, 10.063, 22.976], [3.342, 2.301, 17.735], [3.022, 6.252, 24.495], [6.091, 8.942, 16.452], [8.269, 0.673, 22.687], [9.955, 6.1, 16.686], [6.984, 1.534, 16.41], [6.429, 0.282, 14.294], [3.016, 1.007, 24.498], [4.629, 0.373, 18.011], [1.264, 0.675, 22.688], [4.764, 3.403, 22.483], [6.516, 10.064, 22.975], [2.802, 9.262, 16.552], [6.518, 6.253, 24.494], [3.908, 1.762, 15.766], [8.272, 3.398, 22.485], [8.269, 5.926, 22.683], [9.44, 9.116, 19.234], [5.045, 3.223, 20.378], [4.765, 2.153, 24.067], [4.77, 7.399, 24.073], [10.017, 6.251, 24.499], [10.018, 4.813, 22.971], [4.553, 7.815, 18.868], [1.268, 7.398, 24.078], [1.393, 5.574, 19.091], [6.519, 8.695, 24.447], [6.549, 1.812, 20.451], [4.768, 8.652, 22.491], [6.514, 1.006, 24.496], [1.012, 6.929, 20.578], [7.329, 9.833, 18.886], [2.031, 8.133, 16.233], [9.606, 3.446, 16.547], [6.196, 7.235, 14.91], [10.04, 10.137, 17.603], [8.043, 7.282, 11.387], [4.449, 8.559, 14.539], [10.183, 5.147, 20.92], [8.435, 7.428, 18.595], [6.727, 6.501, 16.918], [6.556, 7.298, 20.332], [9.094, 0.502, 15.174], [10.31, 1.504, 16.854], [1.376, 10.185, 13.823], [8.17, 4.743, 18.864], [3.617, 4.028, 14.384], [9.555, 0.726, 11.987], [4.578, 10.334, 15.425], [1.949, 0.805, 17.941], [2.91, 9.551, 18.883], [1.798, 4.918, 14.674], [0.88, 8.179, 15.518], [9.333, 9.891, 12.356], [3.405, 4.876, 20.814], [1.322, 5.175, 16.8], [0.036, 1.5, 12.547]]}, "structure_after_r2SCAN": {"cell_angstrom": [10.5, 10.5, 30.0], "elements": "O O O Si O O Si O O Si Si Si O O Si Si O Si O Si O Si Si Si O O Si O Si O O O Si Si O O Si O O Si O O Si O O O O O O O O O O Si O Si Si O O Si O O O O O O O O Si O O O O O O O Hf Hf Hf Hf Hf Hf O Hf O Hf O O O O Hf O Hf O O O Hf O O Hf O O O O O O Hf Hf O O O O Hf Hf O O O O O O O O O O Hf O O O O O Hf Hf Hf Hf O Hf O Hf O O O O O Hf O B O Pa O O O O O O O O Pa O O Pa B Pa O Pa O O O O Pa O", "tags": "10010000100000111011110111110010001010000100001011110011000110000111010121122221211111121222112222112211111121212121211121222121221122221212122111111111111111111111111111", "positions_angstrom": [[8.342, 8.346, 13.79], [1.394, 6.51, 7.756], [8.62, 4.161, 5.498], [0.519, 6.634, 11.375], [8.257, 10.079, 9.038], [5.277, 7.773, 5.97], [3.845, 8.242, 6.538], [9.301, 0.424, 6.937], [5.091, 8.578, 10.232], [4.896, 7.31, 9.249], [1.675, 0.043, 9.124], [8.517, 4.153, 8.626], [9.757, 8.275, 7.67], [2.667, 0.768, 8.087], [7.616, 0.606, 10.177], [7.237, 4.131, 13.734], [7.576, 5.223, 14.899], [6.628, 7.547, 6.824], [4.381, 6.039, 10.066], [3.429, 0.998, 11.377], [4.118, 2.063, 10.344], [7.838, 8.805, 12.196], [4.367, 3.67, 6.541], [4.833, 8.765, 11.812], [7.111, 9.992, 11.266], [9.919, 5.528, 11.819], [8.386, 5.78, 11.355], [8.78, 2.048, 18.421], [2.022, 5.938, 6.373], [6.277, 7.185, 8.391], [6.197, 8.298, 12.624], [3.202, 4.806, 6.407], [3.911, 0.792, 7.076], [8.727, 9.536, 7.588], [6.601, 1.879, 9.804], [3.847, 7.892, 8.142], [7.824, 1.428, 14.745], [3.892, 2.138, 6.118], [4.679, 3.568, 8.13], [0.535, 7.675, 8.476], [0.061, 2.708, 6.667], [7.38, 5.021, 12.382], [7.195, 4.681, 6.169], [7.486, 8.92, 6.756], [1.434, 8.998, 8.72], [0.747, 5.16, 5.656], [4.906, 6.032, 14.599], [3.81, 9.864, 6.296], [0.043, 7.197, 9.929], [8.81, 1.34, 10.999], [3.747, 7.582, 12.143], [2.756, 1.803, 12.665], [7.202, 4.192, 7.707], [10.064, 4.243, 6.318], [8.134, 2.792, 13.886], [3.495, 6.122, 11.447], [5.148, 2.332, 9.059], [7.341, 6.294, 6.108], [0.371, 0.977, 8.923], [1.332, 1.355, 13.457], [2.245, 0.184, 10.62], [2.702, 7.331, 5.784], [9.688, 4.899, 7.769], [8.979, 2.593, 8.743], [5.714, 4.137, 5.691], [1.943, 5.959, 11.096], [3.895, 4.85, 12.322], [8.19, 4.996, 9.948], [9.943, 1.676, 7.791], [0.594, 7.725, 12.558], [5.21, 1.019, 8.072], [4.36, 10.32, 12.056], [10.302, 1.523, 24.239], [10.682, 3.01, 20.134], [5.732, 3.553, 13.896], [1.553, 3.916, 22.223], [3.305, 5.333, 22.704], [1.553, 2.671, 23.811], [8.558, 7.915, 23.814], [8.517, 5.314, 16.762], [6.805, 5.334, 22.704], [8.563, 6.535, 20.018], [3.009, 7.381, 16.691], [1.65, 4.215, 19.779], [3.415, 3.126, 19.605], [6.8, 1.573, 18.151], [3.55, 4.482, 16.464], [8.564, 9.165, 22.231], [9.932, 8.056, 20.51], [1.554, 6.444, 22.424], [10.306, 10.579, 22.717], [1.556, 9.165, 22.231], [8.982, 2.224, 20.38], [3.177, 8.096, 20.506], [10.309, 9.212, 24.193], [3.304, 9.214, 24.187], [8.554, 2.668, 23.809], [3.302, 3.966, 24.179], [1.542, 3.704, 17.775], [6.798, 8.433, 18.068], [10.303, 3.964, 24.184], [5.053, 1.195, 22.42], [1.271, 2.218, 14.828], [6.509, 5.312, 20.583], [9.881, 10.915, 20.528], [3.381, 10.747, 20.523], [4.887, 7.191, 20.373], [10.488, 8.906, 13.943], [5.056, 6.448, 22.416], [1.206, 8.942, 18.968], [6.802, 3.965, 24.175], [5.554, 3.285, 18.154], [3.302, 10.582, 22.713], [3.568, 2.712, 17.525], [3.309, 6.771, 24.232], [6.427, 9.212, 16.221], [8.556, 1.192, 22.425], [10.11, 6.308, 16.401], [7.042, 1.719, 16.186], [6.661, 0.519, 14.057], [3.304, 1.525, 24.235], [4.874, 0.732, 17.779], [1.552, 1.193, 22.426], [5.051, 3.921, 22.22], [6.804, 10.582, 22.712], [2.997, 9.699, 16.363], [6.806, 6.771, 24.231], [4.011, 2.055, 15.563], [8.56, 3.916, 22.223], [8.557, 6.444, 22.42], [9.676, 9.546, 19.051], [5.324, 3.707, 20.123], [5.052, 2.671, 23.805], [5.057, 7.918, 23.81], [10.305, 6.769, 24.236], [10.306, 5.331, 22.708], [4.866, 8.306, 18.648], [1.556, 7.916, 23.815], [1.634, 6.086, 18.814], [6.807, 9.213, 24.184], [6.794, 2.267, 20.235], [5.055, 9.17, 22.228], [6.802, 1.525, 24.233], [1.299, 7.408, 20.347], [7.573, 10.21, 18.706], [2.422, 8.465, 16.084], [9.533, 3.591, 16.349], [6.302, 7.404, 14.807], [10.277, 10.472, 17.387], [8.159, 7.407, 11.318], [4.655, 8.846, 14.493], [10.502, 5.604, 20.659], [8.74, 7.815, 18.376], [6.891, 6.74, 16.844], [6.859, 7.728, 20.12], [9.266, 0.762, 15.072], [10.535, 1.854, 16.7], [1.373, 10.283, 13.77], [8.496, 5.068, 18.72], [3.764, 4.112, 14.276], [9.611, 0.76, 11.913], [4.941, 10.644, 15.356], [2.193, 1.229, 17.853], [3.147, 9.957, 18.738], [1.978, 5.188, 14.579], [1.238, 8.225, 15.429], [9.401, 9.924, 12.317], [3.645, 5.448, 20.572], [1.636, 5.741, 16.571], [0.103, 1.554, 12.422]]}, "run_times": ["melt and quench of 2 cells with the learned potential PET-MAD, 64 runs (170 atoms): 2,174 to 5,826 s each on 4 vCPUs (AMD EPYC, Intel Xeon).", "r²SCAN relaxation, 128 runs (170 atoms): 224 to 2,794 s each on 16 vCPUs (AMD EPYC, Intel Xeon).", "HSE06 single point, 4 runs (170 atoms): 547 to 1,471 s each on 16 vCPUs (AMD EPYC, Intel Xeon)."]}